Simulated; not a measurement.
{"formula": "KSr2PuBr8", "space_group": "P2/m", "property": "electric field gradients and quadrupole couplings", "method": {"name": "r²SCAN+U (U = 1 eV on Pu)", "program": "dft", "known_error": "In our tests on 74 crystals, none a known magnet or with a U, 83 quadrupole couplings lay typically 10% from the measured ones, but small ones can be far off, and in four salts with nearly degenerate d orbitals Fe's Mössbauer splittings were mostly 1.6 to 3 times too large."}, "notes": ["The gradients are for atoms at rest. Vzz is the tensor's principal value of largest size. A coupling is the size of eQVzz/h, for the isotope's tabulated quadrupole moment Q (Stone, IAEA, INDC(NDS)-0833, 2021). A site's number counts its element's sites in the structure's order.", "Spin–orbit coupling is left out, which can move the gradients at and beside Pu. In our tests it moved some heavy elements' by next to nothing, and Bi's in Bi₂Se₃ by over half.", "The gradients are those of the magnetic state, whose order, uneven filling of the orbitals or slight distortion can give a site a gradient or an asymmetry that the structure's symmetry forbids. Where it makes a site's atoms differ, the largest is given. An NQR line leaves out the hyperfine field of that order, which would split it.", "The remaining notes are on the crystal's structure and ground state.", "With spin–orbit coupling a gap in r²SCAN+U is usually too narrow, so it needn't be nearer the real one than the gap without.", "r²SCAN+U can choose the wrong magnetic order, or give one to a crystal that really has none."], "caution": "Some of these results are doubtful; see the notes after them.", "values": {"sites": {"K": {"Vzz_1e21_V_per_m2": -1.11, "asymmetry": 1.0, "isotope": "39K", "quadrupole_coupling_size_MHz": 1.62, "highest_NQR_line_MHz": 0.935}, "Sr": {"Vzz_1e21_V_per_m2": -2.17, "asymmetry": 0.58, "isotope": "87Sr", "quadrupole_coupling_size_MHz": 16.0, "highest_NQR_line_MHz": 2.6}, "Pu": {"Vzz_1e21_V_per_m2": null}, "Br1": {"Vzz_1e21_V_per_m2": -5.54, "asymmetry": 0.93, "Vzz_axis": "at 82° to its shortest bond (to Sr)", "isotope": "79Br", "quadrupole_coupling_size_MHz": 41.4, "highest_NQR_line_MHz": 23.5}, "Br2": {"Vzz_1e21_V_per_m2": -10.8, "asymmetry": 0.9, "Vzz_axis": "at 83° to its shortest bond (to Pu)", "isotope": "79Br", "quadrupole_coupling_size_MHz": 80.4, "highest_NQR_line_MHz": 45.4}, "Br3": {"Vzz_1e21_V_per_m2": 11.3, "asymmetry": 0.53, "Vzz_axis": "at 13° to its shortest bond (to Pu)", "isotope": "79Br", "quadrupole_coupling_size_MHz": 84.6, "highest_NQR_line_MHz": 44.3}}}, "structure": {"cell": {"a": 6.891, "b": 9.335, "c": 7.165, "beta": 89.94}, "sites": [["K", "1a", 0, 0, 0], ["Sr", "2l", 0.5, 0.2468, 0.5], ["Pu", "1b", 0, 0.5, 0], ["Br", "2m", 0.2638, 0, 0.3596], ["Br", "2n", 0.2526, 0.5, 0.3346], ["Br", "4o", 0.2414, 0.2793, 0.8467]], "relaxed_in": "r²SCAN+U (U = 1 eV on Pu)", "starting_structure": "a calculated one from the Alexandria database"}, "ground_state": {"method": "r²SCAN+U", "program": "dft", "energy_above_hull_meV_per_atom": 44, "magnetic_order": "ferromagnetic", "kind_of_order_is_decided_in_this_method": false}, "notes_on_the_results": {"notes": ["In 10²¹ V/m², Vzz comes out as +17.8 (asymmetry 0.36) at Pu. That isn't given as a value, since the f shell may be partly filled, and this calculation can't be relied on for which of its orbitals are filled.", "By Löwdin's projections, Br1's p orbital along the axis of Vzz holds 1.88 electrons, and the two across it 1.83 each on average; Br2's p orbital along the axis of Vzz holds 1.86 electrons, and the two across it 1.78 each on average; Br3's p orbital along the axis of Vzz holds 1.74 electrons, and the two across it 1.85 each on average. These counts move charge from anions to cations, so they compare only between sites with like neighbours, and to about 0.03 electron. In our tests an imbalance of under 0.2 electron followed the gradient poorly.", "Where the asymmetry is near 1, Vzz's sign and axis say little.", "The remaining notes are on the crystal's structure and ground state.", "The ground state's moments on plutonium are the spins alone, without the orbital moments that spin–orbit coupling brings. The real moments on plutonium, and their order, may be quite different, or they may vanish.", "The magnetic order is undecided, since the lowest states are too close to rank with confidence.", "The electrons with a U may settle in several states, and this is the lowest that a search found in this cell."]}, "run_times": {"this_property": ["r²SCAN+U single point with electric field gradients (12 atoms, 96 k-points, spin-polarised): 21 s on 16 vCPUs (AMD EPYC).", "r²SCAN+U single point (12 atoms, 96 k-points, spin-polarised): 66 s on 16 vCPUs (Intel Xeon).", "Together these used 23 vCPU-minutes."]}}